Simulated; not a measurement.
{"material": "amorphous Ta₅₉Ga₂₉Hf₁₂ oxide", "family": "optical oxide films and glasses", "design": {"base": "Ta", "second": "Hf", "second_percent": 12, "third": "Ga", "third_percent": 29, "fourth": null, "fourth_percent": 0}, "nominal_atomic_percent": {"Ga": 9.21, "Hf": 3.81, "O": 68.25, "Ta": 18.73}, "method": "One cell of this glass, which learned potentials quenched from the melt and DFT then relaxed. One cell's values scatter about the glass's. Springs kept the hot anions from pairing. So fast a quench leaves more disorder than a real glass has, and the composition may really crystallise or unmix. VASP then calculated the cells in r²SCAN+rVV10 at one k-point, without spin. A cell counts as relaxed if no force is over 0.15 eV/Å. A learned potential proposes how the ions follow a strain or a field, and directions in which it slides are pinned. That can leave one cell's modulus a fifth too high. The moduli are Voigt's averages, an upper bound. Neighbours are counted within 1.32 times the cation's usual distance to its three nearest anions, and their means are over the cations. The mean bond length averages each kind of bond's median. The formation energy is from the elements' crystals and molecules, whose runs had their own cutoff and k-meshes, with no correction. The electrons' responses are plain r²SCAN's. The spectrum is of independent electrons on a finer mesh, with the empty bands raised by HSE06's shift. Tauc's line is fitted where α is 30,000 to 200,000 per cm, and no gap is given where it ends well below the cells' lowest transitions. The index is at 633 nm, from ε∞ in a finite field, with that spectrum's dispersion.", "check_against_measurements": {"summary": "Against measurements on dense films and bulk glasses of oxides and oxynitrides, this method's mean error, and its root-mean-square error in a change, were: density 1% low and 5% (45 cases); Young's modulus 18% low and 21% (29 cases); index 1% high and 3% (34 cases); dielectric constant κ 3% low and 37% (76 cases); Tauc gap 13% low and 23% (31 cases, and 1 with no value). Over amorphous materials of all sorts, they were 1% high and 2% for 50 bond lengths, and 1% high and 13% for 53 coordination numbers. No formation energy or thermal conductivity was compared.", "properties": {"density": {"bar": "met", "least_change_taken_as_resolved": "12%"}, "Young's modulus": {"bar": "missed, with an error in a change of 21% (23% among films), against a bar of 11% and 64% for predicting no change", "least_change_taken_as_resolved": "26%"}, "refractive index": {"bar": "missed, with an error in a change of 4.1% among films, against a bar of 3.5% and 19% for predicting no change", "least_change_taken_as_resolved": "7%"}, "dielectric constant κ": {"bar": "missed, with an error in a change of 37% (45% among films), against a bar of 15% and 90% for predicting no change", "least_change_taken_as_resolved": "57%"}, "Tauc gap": {"bar": "missed, with an error in a change of 23%, against a bar of 9% and 39% for predicting no change", "least_change_taken_as_resolved": "26%"}, "mean bond length": {"bar": "missed, with an error in a change of 2.7% among films, against a bar of 2% and 22% for predicting no change", "least_change_taken_as_resolved": "4%"}, "mean coordination number": {"bar": "missed, with an error in a change of 13% (15% among films), against a bar of 10% and 69% for predicting no change", "least_change_taken_as_resolved": "17%"}}}, "atoms_in_the_cell": {"Ga": 9, "Hf": 3, "O": 67, "Ta": 19}, "density_g_per_cm3": 6.847, "youngs_modulus_gpa": 76.938, "mean_coordination": 5.194, "mean_bond_length_angstrom": 1.954, "formation_energy_ev_per_atom": -2.825, "static_dielectric_constant": 12.83, "refractive_index": 1.979, "tauc_gap_ev": 4.972, "bulk_modulus_gpa": 60.234, "shear_modulus_gpa": 29.888, "electronic_dielectric_constant": 3.78, "hse06_gap_between_levels_at_gamma_ev": 4.695, "failures": [], "structure_from_the_learned_potential": {"cubic_cell_side_angstrom": 11.171, "positions_angstrom": {"Ga": [[0.496, 2.51, 4.087], [6.179, 9.633, 1.14], [3.348, 3.273, 10.903], [5.338, 0.419, 9.672], [5.404, 8.559, 3.796], [1.023, 0.904, 7.063], [3.785, 8.567, 10.254], [9.124, 2.023, 10.949], [4.821, 6.108, 8.671]], "Hf": [[6.445, 1.764, 1.574], [10.166, 10.36, 8.868], [6.611, 0.127, 4.862]], "O": [[6.578, 10.035, 3.021], [6.131, 3.709, 2.077], [10.601, 8.088, 0.183], [6.892, 7.49, 4.158], [7.799, 8.849, 0.511], [0.791, 10.238, 10.121], [10.642, 0.057, 7.196], [3.619, 8.374, 6.916], [2.512, 8.326, 0.464], [3.526, 7.005, 9.506], [9.578, 3.569, 5.983], [3.713, 4.202, 1.217], [9.113, 3.374, 9.491], [7.675, 9.818, 5.617], [9.764, 2.034, 3.893], [1.359, 2.039, 5.616], [10.338, 2.705, 1.02], [3.747, 5.603, 7.177], [4.408, 1.461, 1.827], [5.597, 8.727, 10.652], [4.875, 5.716, 3.248], [7.005, 1.66, 3.551], [2.184, 10.867, 1.044], [1.407, 1.321, 8.828], [6.334, 1.776, 8.796], [7.662, 4.173, 7.685], [6.95, 4.336, 4.818], [8.404, 9.334, 8.829], [8.272, 6.752, 10.316], [7.345, 2.753, 11.124], [2.578, 5.367, 4.75], [3.093, 0.646, 4.012], [2.696, 0.051, 6.741], [8.433, 1.004, 1.486], [9.307, 10.374, 3.756], [1.347, 6.071, 7.184], [0.119, 4.259, 3.557], [5.096, 9.805, 5.162], [5.437, 10.412, 8.19], [2.599, 4.3, 9.595], [0.609, 0.987, 2.934], [8.525, 4.121, 2.995], [3.581, 7.815, 4.234], [3.164, 2.937, 7.097], [7.462, 6.246, 1.741], [1.245, 8.807, 2.575], [9.58, 7.728, 5.569], [10.138, 5.727, 1.127], [11.072, 8.567, 8.096], [2.013, 2.068, 0.396], [5.494, 4.549, 9.492], [3.506, 10.369, 9.812], [0.382, 3.733, 7.868], [9.538, 0.624, 9.958], [2.308, 6.115, 2.314], [3.939, 1.667, 10.069], [9.898, 5.975, 7.726], [4.178, 3.259, 4.419], [4.664, 8.619, 2.046], [10.621, 10.547, 1.274], [6.063, 0.123, 0.224], [7.679, 1.514, 5.949], [9.246, 7.995, 2.715], [2.154, 2.961, 2.961], [5.029, 0.94, 5.973], [6.265, 7.22, 8.402], [1.175, 7.844, 5.549]], "Ta": [[10.148, 4.197, 2.12], [0.714, 9.299, 0.685], [6.958, 3.408, 9.275], [2.781, 6.857, 5.862], [9.876, 0.482, 2.594], [2.2, 4.354, 7.836], [6.659, 5.142, 3.062], [2.826, 7.87, 2.378], [8.909, 7.299, 0.988], [4.229, 10.129, 6.823], [3.501, 1.912, 5.448], [2.221, 0.568, 10.292], [7.243, 8.158, 9.668], [2.607, 1.162, 2.243], [3.322, 4.559, 3.022], [9.635, 4.153, 7.78], [8.182, 2.875, 4.835], [8.459, 8.631, 4.381], [10.986, 7.331, 6.826]]}}, "structure_relaxed_by_dft": {"cubic_cell_side_angstrom": 11.122, "positions_angstrom": {"Ga": [[0.506, 2.534, 4.069], [6.161, 9.571, 1.157], [3.37, 3.262, 10.848], [5.341, 0.376, 9.651], [5.372, 8.492, 3.812], [1.016, 0.932, 7.025], [3.738, 8.516, 10.157], [9.06, 2.029, 10.939], [4.798, 6.061, 8.61]], "Hf": [[6.398, 1.79, 1.611], [10.113, 10.347, 8.797], [6.653, 0.093, 4.919]], "O": [[6.639, 9.89, 3.077], [6.121, 3.715, 2.15], [10.537, 8.044, 0.095], [6.86, 7.363, 4.113], [7.759, 8.818, 0.451], [0.777, 10.196, 10.057], [10.558, 0.118, 7.126], [3.598, 8.338, 6.905], [2.491, 8.286, 0.436], [3.477, 6.924, 9.459], [9.57, 3.602, 5.93], [3.744, 4.19, 1.21], [9.065, 3.399, 9.488], [7.68, 9.692, 5.642], [9.725, 2.086, 3.855], [1.397, 2.056, 5.583], [10.278, 2.676, 1.093], [3.732, 5.566, 7.12], [4.383, 1.474, 1.822], [5.54, 8.692, 10.593], [4.832, 5.74, 3.216], [6.976, 1.632, 3.582], [2.183, 10.803, 1.013], [1.37, 1.344, 8.796], [6.351, 1.713, 8.77], [7.626, 4.079, 7.611], [6.869, 4.313, 4.852], [8.361, 9.335, 8.758], [8.201, 6.734, 10.205], [7.274, 2.773, 11.103], [2.562, 5.345, 4.719], [3.115, 0.63, 3.998], [2.705, 0.083, 6.726], [8.366, 0.995, 1.484], [9.247, 10.363, 3.782], [1.326, 6.047, 7.136], [0.154, 4.313, 3.587], [5.103, 9.742, 5.19], [5.521, 10.294, 8.185], [2.547, 4.279, 9.57], [0.616, 0.965, 2.945], [8.508, 4.205, 3.084], [3.557, 7.793, 4.219], [3.189, 2.913, 7.104], [7.428, 6.204, 1.689], [1.21, 8.745, 2.543], [9.544, 7.621, 5.458], [10.102, 5.695, 1.107], [11.0, 8.576, 8.017], [2.012, 2.06, 0.393], [5.429, 4.492, 9.444], [3.473, 10.318, 9.652], [0.379, 3.69, 7.809], [9.512, 0.649, 9.926], [2.278, 6.078, 2.285], [3.94, 1.638, 10.023], [9.838, 5.961, 7.71], [4.158, 3.238, 4.399], [4.643, 8.62, 2.051], [10.554, 10.503, 1.272], [6.028, 0.125, 0.273], [7.709, 1.482, 5.972], [9.192, 8.004, 2.628], [2.125, 2.953, 2.914], [5.044, 0.905, 6.003], [6.214, 7.197, 8.304], [1.16, 7.83, 5.502]], "Ta": [[10.117, 4.203, 2.164], [0.682, 9.251, 0.663], [6.921, 3.372, 9.229], [2.758, 6.843, 5.837], [9.825, 0.502, 2.592], [2.195, 4.332, 7.802], [6.636, 5.193, 3.106], [2.807, 7.832, 2.349], [8.861, 7.243, 0.907], [4.236, 10.09, 6.855], [3.513, 1.88, 5.453], [2.206, 0.57, 10.234], [7.174, 8.167, 9.571], [2.58, 1.144, 2.237], [3.308, 4.538, 3.014], [9.603, 4.135, 7.755], [8.135, 2.888, 4.855], [8.408, 8.573, 4.307], [10.915, 7.305, 6.77]]}}, "run_times": ["melt and quench on the learned potential PET-MAD-S 1.6 (with VASP's single points, to correct its pressure), 5 runs (98 to 101 atoms): 4,827 to 8,355 s each on 4 vCPUs (Intel Xeon).", "r²SCAN+rVV10 relaxation in VASP, 6 runs (98 to 101 atoms): 719 to 5,386 s each on 16 vCPUs (AMD EPYC, Intel Xeon).", "r²SCAN response to a field in VASP, 4 runs (98 to 101 atoms): 1,887 to 3,033 s each on 16 vCPUs (AMD EPYC, Intel Xeon).", "r²SCAN response to a field in VASP (again, by damped steps, as the Born charges had missed their sum rule) (101 atoms): 4,627 s on 16 vCPUs (AMD EPYC).", "r²SCAN+rVV10 force constants in VASP, 4 runs (98 to 101 atoms): 1,134 to 1,720 s each on 16 vCPUs (AMD EPYC, Intel Xeon).", "r²SCAN+rVV10 elastic constants in VASP, 6 runs (98 to 101 atoms): 1,831 to 3,025 s each on 16 vCPUs (AMD EPYC, Intel Xeon).", "HSE06 levels in VASP, 4 runs (98 to 101 atoms): 294 to 476 s each on 16 vCPUs (AMD EPYC, Intel Xeon).", "r²SCAN optical spectrum in VASP, 4 runs (98 to 101 atoms): 563 to 952 s each on 16 vCPUs (AMD EPYC, Intel Xeon).", "melt and quench on the learned potential PET-MAD-S 1.6 (100 atoms): 7,880 s on 4 vCPUs (AMD EPYC)."]}